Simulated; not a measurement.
{"formula": "RbNiBr3", "space_group": "P6_3/mmc", "property": "altermagnetism and spin splitting", "method": {"name": "r²SCAN+U+rVV10 (U = 2.4 eV on Ni)", "program": "dft", "known_error": "Its classing of a given order agreed with a second analysis for all 137 antiferromagnets in our tests, so it is as sure as the calculated order and structure."}, "notes": ["These values belong to the calculated collinear order, which may well not be the real one, and another order would have others.", "The remaining notes are on the crystal's structure and ground state.", "In our tests on five chlorides and bromides, the gap in r²SCAN with a U was up to 1.5 eV too narrow.", "r²SCAN+U+rVV10 can choose the wrong magnetic order, or give one to a crystal that really has none."], "structure": {"cell": {"a": 7.283, "c": 6.185}, "sites": [["Rb", "2c", "1/3", "2/3", 0.25], ["Ni", "2a", 0, 0, 0], ["Br", "6h", 0.8385, 0.677, 0.25]], "relaxed_in": "r²SCAN+U+rVV10 (U = 2.4 eV on Ni)", "starting_structure": "a measured one from the Crystallography Open Database"}, "values": {"is_altermagnet": false, "largest_spin_moment_within_a_sphere_μB": 1.62, "best_other_order_less_best_altermagnet_meV_per_magnetic_atom": -2.7}, "ground_state": {"method": "r²SCAN+U+rVV10", "program": "dft", "energy_above_hull_meV_per_atom": 0, "magnetic_order": "antiferromagnetic"}, "notes_on_the_results": {"notes": ["In the calculated order, spins are opposed in all of the Ni–Ni pairs at 3.09 Å. The real crystal's pattern can be another.", "It isn't an altermagnet, since a translation takes one spin's atoms to the other's, which makes the two spins' bands the same at every k-point. Of the orders that were searched, the best altermagnet lies 2.7 meV per Ni higher. That compares the best order of each sort on the structure and k-points of the search's rougher runs, and so leaves out what each gains by relaxing. The two oppose about the same shares of the near pairs of spins, so a list of orders by those shares may show them as one."]}}